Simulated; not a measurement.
{"formula": "W2MoSe4S2", "space_group": "P3m1", "property": "relaxed structure and formation energy", "method": {"name": "r²SCAN+rVV10", "program": "our DFT code", "known_error": "On layered crystals in our tests, it missed measured formation enthalpies by 0.08 eV per atom and volumes by 1.9% on average. Its competing phases and elements may have used any of our builds. Put on one zero, their energies agreed within 0.13 meV per atom in nine of ten, but about one magnetic run in fifty ended in another state."}, "notes": ["A learned potential took the relaxation's first steps, and DFT finished it. No distortion of lower symmetry was looked for, except any that an order of spins or orbitals brings, so the crystal may be unstable against one.", "The values with spin–orbit coupling rest on a further run, with no atom moved. All the others leave it out. In our tests on six compounds, our DFT code and VASP differed by 0.01 eV per atom on average in the coupling's effect on the formation energy.", "The hull is built from a list of measured and predicted phases of these elements, in the same method. Most of those were relaxed by a learned potential and then loosely by DFT, which in a few left the potential's cell as it was.", "In our tests the cohesive energies of 22 transition metals missed by 0.4 eV per atom on average, and a compound carries its elements' errors in proportion.", "A label such as W1 counts that element's sites, in the structure's order.", "The formation energy is relative to bcc W, bcc Mo, trigonal Se and orthorhombic S₈.", "With spin–orbit coupling a gap in r²SCAN+rVV10 is usually too narrow, so it needn't be nearer the real one than the gap without."], "caution": "Some of these results are doubtful; see the notes after them.", "values": {"formation_energy_eV_per_atom": -0.741, "energy_above_hull_meV_per_atom": 21, "cohesive_energy_eV_per_atom": 5.16, "band_gap_eV": 0.8, "gap_is_direct": false, "least_direct_gap_eV": 0.87, "density_g_per_cm3": 7.64, "volume_Å3_per_atom": 20.36, "magnetic_order": "none", "formation_energy_with_spin_orbit_eV_per_atom": -0.724, "band_gap_with_spin_orbit_eV": 0.62, "least_direct_gap_with_spin_orbit_eV": 0.62, "dimensions_of_bonding": 2, "is_polar": true, "nearest_neighbours_Å": {"W–S": 2.43, "Mo–Se": 2.52, "W–Se": 2.52}, "neighbours": {"W1": "6 Se at 2.52 Å and 6 W at 3.25 Å [WSe₆ trigonal prism]", "W2": "6 S at 2.43 Å and 6 W at 3.25 Å [WS₆ trigonal prism]", "Mo": "6 Se at 2.52 Å and 6 Mo at 3.25 Å [MoSe₆ trigonal prism]", "Se1 and Se2": "3 Mo at 2.52 Å", "Se3 and Se4": "3 W at 2.52 Å", "S1 and S2": "3 W at 2.43 Å"}, "lowest_mixture_of_other_formulas": [{"formula": "WMoSe4", "space_group": "P-6m2", "share_of_atoms": 0.667, "formation_energy_eV_per_atom": -0.685, "structure_is_from": "the Materials Project"}, {"formula": "WS2", "space_group": "P6_3/mmc", "share_of_atoms": 0.333, "formation_energy_eV_per_atom": -0.916, "structure_is_from": "the Materials Project"}], "energy_above_that_mixture_meV_per_atom": 21}, "structure": {"cell": {"a": 3.254, "c": 19.983}, "sites": [["W", "1a", 0, 0, 0], ["W", "1a", 0, 0, 0.3498], ["Mo", "1b", "1/3", "2/3", 0.6695], ["Se", "1a", 0, 0, 0.5856], ["Se", "1a", 0, 0, 0.7533], ["Se", "1b", "1/3", "2/3", 0.0842], ["Se", "1b", "1/3", "2/3", 0.9158], ["S", "1b", "1/3", "2/3", 0.273], ["S", "1b", "1/3", "2/3", 0.4266]], "relaxed_in": "r²SCAN+rVV10", "before_relaxation": {"source": "a calculated one from the Alexandria database", "space_group": "P3m1", "cell": {"a": 3.276, "c": 22.237}, "sites": [["W", "1a", 0, 0, 0], ["W", "1a", 0, 0, 0.3487], ["Mo", "1b", "1/3", "2/3", 0.671], ["Se", "1a", 0, 0, 0.595], ["Se", "1a", 0, 0, 0.7471], ["Se", "1b", "1/3", "2/3", 0.0765], ["Se", "1b", "1/3", "2/3", 0.9235], ["S", "1b", "1/3", "2/3", 0.2793], ["S", "1b", "1/3", "2/3", 0.4181]]}}, "notes_on_the_results": {"notes": ["In a separate calculation of its elastic constants at 0 K, a strain lowered the structure's energy, so it came out mechanically unstable. These values are for it undistorted.", "Through its 6 Se, W1 shares edges with 6 W. Through its 6 S, W2 shares edges with 6 W. Through its 6 Se, Mo shares edges with 6 Mo.", "The strongest bonds, judged by their lengths, form layers, and the shortest contact between those is Se–S at 3.69 Å.", "Another structure of this formula, one from the Materials Project in space group P3m1 too but with its atoms arranged differently, lies 16 meV per atom above the crystal.", "No moments survive from a start with parallel spins.", "The band gap is indirect, from A to K. The least direct gap lies at H.", "At its size, the gap in r²SCAN+rVV10 is typically 20 to 40% too narrow, by our tests, and can be under half the real one."]}, "run_times": {"relaxation_and_ground_state": ["The learned potential PET-MAD, first guess at the structure, which DFT may not use (9 atoms): 16 s on 4 vCPUs (AMD EPYC).", "Our DFT code, r²SCAN+rVV10 single point, 2 runs (9 atoms): 12 s (144 k-points) and 22 s (98 k-points, spin-polarised) on 4 vCPUs (AMD EPYC).", "Our DFT code, r²SCAN+rVV10 relaxation, 2 runs (9 atoms, 98 k-points): 19 s (2 steps) and 39 s (7 steps) on 4 vCPUs (AMD EPYC).", "Our DFT code, r²SCAN+rVV10 relaxation (9 atoms, 288 k-points, 2 steps): 8 s on 16 vCPUs (AMD EPYC).", "Our DFT code, r²SCAN+rVV10 single point with band energies (9 atoms, 144 k-points, bands at 105 k-points): 12 s on 16 vCPUs (AMD EPYC).", "Our DFT code, r²SCAN+rVV10 single point with band energies (9 atoms, 144 k-points, bands at 42 k-points): 17 s on 4 vCPUs (AMD EPYC).", "Our DFT code, r²SCAN+rVV10+SOC single point with band energies, 2 runs (9 atoms, 144 k-points): 17 s (bands at 11 k-points) and 26 s (with a search for the band edges over many further k-points) on 16 vCPUs (AMD EPYC).", "Together these used 25 vCPU-minutes."]}}